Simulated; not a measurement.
{"formula": "PbCdNiF6", "space_group": "P-31c", "property": "effective masses", "method": {"name": "r²SCAN+U without spin–orbit coupling or phonons, as the bare bands' conductivity masses, averaged over each edge's carriers at 300 K", "program": "The DFT code and BoltzTraP2 26.3.1"}, "notes": ["A carrier's mass is the harmonic mean over directions.", "The distance to the next band is the least at one k-point, among the states within 0.1 eV of the edge.", "The masses are averaged over magnetic domains.", "Spin–orbit coupling on its heavy atoms can change the masses markedly.", "The moments are held in their order, which a real crystal may have lost at 300 K. Another order, even of nearly the same energy, can halve or double a heavy mass.", "These masses can depend strongly on the U, and with the same U two codes differed by a quarter in one of our tests. Real carriers in such a crystal may hop as small polarons, which are left out.", "The remaining notes are on the crystal's structure and ground state.", "In our tests on five chlorides and bromides, the gap in r²SCAN with a U was up to 1.5 eV too narrow. We have tested no fluoride, whose gap may be several eV too narrow.", "With spin–orbit coupling a gap in r²SCAN+U is usually too narrow, so it needn't be nearer the real one than the gap without.", "r²SCAN+U can choose the wrong magnetic order, or give one to a crystal that really has none."], "caution": "Some of these results are doubtful; see the notes after them.", "values": {"electron_mass_mₑ": 0.67, "electron_masses_by_direction_mₑ": {"in the ab plane": 0.63, "along c": 0.76}, "electron_density_of_states_mass_mₑ": 0.65, "effective_density_of_conduction_states_at_300_K_per_cm3": 1.3e+19, "distance_to_the_next_conduction_band_of_its_spin_eV": 0.23, "hole_mass_mₑ": 4.1, "hole_masses_by_direction_mₑ": {"in the ab plane": 5.4, "along c": 2.8}, "hole_density_of_states_mass_mₑ": 5.6, "effective_density_of_valence_states_at_300_K_per_cm3": 3.4e+20, "distance_to_the_next_valence_band_of_its_spin_eV": 0.04}, "structure": {"cell": {"a": 5.589, "c": 10.257}, "sites": [["Pb", "2b", 0, 0, 0], ["Cd", "2c", "1/3", "2/3", 0.25], ["Ni", "2d", "2/3", "1/3", 0.25], ["F", "12i", 0.0293, 0.3731, 0.6405]], "relaxed_in": "r²SCAN+U (U = 2.4 eV on Ni)", "starting_structure": "a calculated one from the Alexandria database"}, "ground_state": {"method": "r²SCAN+U", "program": "dft", "energy_above_hull_meV_per_atom": 45, "magnetic_order": "antiferromagnetic"}, "notes_on_the_results": {"notes": ["The magnetic cell is twice as large as the crystal's primitive cell. That folds the bands, so the next band can be the same one, brought from another wavevector.", "The remaining notes are on the crystal's structure and ground state.", "The ground state's band edges weren't searched for again with spin–orbit coupling, so its gap with that may be too wide."], "on_the_method": {"known_error": "We have no test on magnets or on bands as narrow as its holes', whose masses depend strongly on the functional and the U, and whose real carriers often hop as small polarons."}}, "run_times": {"this_property": ["r²SCAN+U single point with band energies, 9 runs (36 atoms, 96 k-points, spin-polarised): from 59 s (bands at 1 k-point) to 6.5 min (bands at 160 k-points) on 16 vCPUs, summing to 28 min.", "BoltzTraP2, band interpolation and Boltzmann transport (36 atoms, 16 bands, 483 irreducible k-points): 18 s on 4 vCPUs (Intel Xeon).", "Together these used 7.5 vCPU-hours."]}}